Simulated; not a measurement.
{"formula": "Ba2(PO4)I", "space_group": "P2_1/c", "property": "electronic permittivity and Born charges", "method": {"name": "HSE06 perturbation theory, with the ions held, on the structure from r²SCAN", "program": "dft", "known_error": "In our tests of HSE06 on 19 crystals without moments, the electronic permittivity was typically 2% from the measured one, and at worst 35% too low."}, "notes": ["The indices and the reflectance, at normal incidence, hold well below the gap and above the vibrations, and the polarisability is by Clausius and Mossotti's relation. A single permittivity is a mean over directions, and the single index and the reflectance follow from the mean electronic permittivity. The principal indices are listed lowest first, and the birefringence is their spread.", "Tensors have x along a and y in the plane of a and b, and a Born tensor is that of the atom at its site's listed position, with a row for each direction of the field. An element's sites are numbered in the structure's order.", "The structure's stability wasn't tested in HSE06.", "The values leave out spin–orbit coupling.", "The remaining notes are on the crystal's structure and ground state.", "The gap in r²SCAN is typically 20 to 30% too narrow, by our tests.", "With spin–orbit coupling a gap in r²SCAN is usually too narrow, so it needn't be nearer the real one than the gap without."], "caution": "The crystal's structure or ground state is in some doubt; see the notes after the results.", "values": {"electronic_permittivity": 2.95, "refractive_index": 1.72, "principal_refractive_indices": [1.696, 1.714, 1.739], "birefringence": 0.043, "reflectance_below_the_gap": 0.07, "electronic_polarisability_Å3_per_formula_unit": 17.0, "electronic_permittivity_tensor": [[2.89, 0, 0.03], [0, 3.02, 0], [0.03, 0, 2.92]], "born_charges_e": [{"site": "Ba1", "mean": 2.7, "tensor": [[2.48, 0.02, -0.08], [-0.04, 2.92, 0.03], [-0.11, 0.01, 2.7]]}, {"site": "Ba2", "mean": 2.65, "tensor": [[2.62, -0.04, 0.02], [-0.01, 2.76, -0.06], [0.07, -0.03, 2.57]]}, {"site": "P", "mean": 3.26, "tensor": [[3.07, 0.17, -0.02], [0.1, 3.49, 0.13], [0.04, 0, 3.22]]}, {"site": "O1", "mean": -1.8, "tensor": [[-1.45, -0.22, 0.02], [-0.3, -2.45, 0.28], [0.02, 0.26, -1.51]]}, {"site": "O2", "mean": -1.88, "tensor": [[-1.48, -0.07, 0.05], [-0.05, -1.89, -0.17], [0.01, -0.13, -2.28]]}, {"site": "O3", "mean": -1.88, "tensor": [[-2.01, -0.48, 0.41], [-0.46, -1.79, 0.2], [0.38, 0.23, -1.83]]}, {"site": "O4", "mean": -1.85, "tensor": [[-2.08, 0.04, -0.31], [0.02, -1.77, 0.03], [-0.33, 0.02, -1.7]]}, {"site": "I", "mean": -1.2, "tensor": [[-1.15, -0.01, -0.1], [0.01, -1.27, -0.11], [-0.08, -0.1, -1.17]]}]}, "structure": {"cell": {"a": 9.455, "b": 9.275, "c": 8.887, "beta": 111.42}, "sites": [["Ba", "4e", 0.1588, 0.1923, 0.0398], ["Ba", "4e", 0.2492, 0.6724, 0.9503], ["P", "4e", 0.0374, 0.5559, 0.2376], ["O", "4e", 0.0654, 0.1023, 0.7064], ["O", "4e", 0.0954, 0.5828, 0.4225], ["O", "4e", 0.1166, 0.6658, 0.1644], ["O", "4e", 0.1368, 0.0843, 0.3326], ["I", "4e", 0.4956, 0.0788, 0.7559]], "relaxed_in": "r²SCAN", "starting_structure": "a calculated one from the Materials Project"}, "ground_state": {"method": "r²SCAN", "program": "dft", "energy_above_hull_meV_per_atom": 0, "magnetic_order": "none"}, "notes_on_the_results": {"notes": ["The remaining notes are on the crystal's structure and ground state.", "The ground state's band edges weren't searched for again with spin–orbit coupling, so its gap with that may be too wide."]}, "run_times": {"this_property": ["HSE06 single point (32 atoms, 6 k-points): 14 s on 16 vCPUs (AMD EPYC).", "HSE06 DFPT permittivity and Born charges with their ground state (32 atoms, 6 k-points, further k-points of its own for the field's response): 5.3 min on 32 vCPUs (Intel Xeon).", "Together these used 2.9 vCPU-hours."]}}